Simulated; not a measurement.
{"formula": "Hf4SiAs", "space_group": "P4/mcc", "property": "plasma frequency and Fermi velocity", "method": {"name": "r²SCAN", "program": "The DFT code and BoltzTraP2 26.3.1", "known_error": "In our tests on 28 metals, its plasma frequencies missed the measured ones by 13% in the median and were mostly too high, most of all in the magnets Fe and FeSn, at 1.7 and 2.6 times the measured."}, "notes": ["BoltzTraP2 interpolated the bands from 236 irreducible k-points. The sums over the Fermi surface are at 300 K, without spin–orbit coupling. The plasma frequency is Drude's, unscreened. All electrons are taken to have one mean free path λ, which isn't calculated. Correlations that make electrons heavier are left out."], "structure": {"cell": {"a": 6.511, "c": 5.304}, "sites": [["Hf", "8m", 0.154, 0.3393, 0], ["Si", "2a", 0, 0, 0.25], ["As", "2c", 0.5, 0.5, 0.25]], "relaxed_in": "r²SCAN", "starting_structure": "a calculated one from the Alexandria database"}, "values": {"plasma_frequency_eV": 3.76, "rms_fermi_velocity_1e5_m_per_s": 5.5, "resistivity_times_mean_free_path_1e-16_ohm_m2": 21.1, "lowest_plasma_frequency_eV": 2.26, "highest_plasma_frequency_eV": 5.67, "resistivity_times_mean_free_path_along_best_axis_1e-16_ohm_m2": 10.1, "resistivity_times_mean_free_path_along_worst_axis_1e-16_ohm_m2": 46.4}, "ground_state": {"method": "r²SCAN", "program": "dft", "energy_above_hull_meV_per_atom": 14, "magnetic_order": "none"}, "notes_on_the_results": {"notes": ["The plasma frequency is 2.26 eV in the ab plane and 5.67 along c, with a root mean square of 3.76. On their own k-mesh, these sums have 0.33 states per eV and atom at the Fermi level.", "The resistivity times λ is 46.4 × 10⁻¹⁶ Ω m² in the ab plane and 10.1 along c, with a harmonic mean of 21.1."]}, "run_times": {"this_property": ["r²SCAN single point with band energies (12 atoms, 180 k-points, bands at 42 k-points): 48 s on 4 vCPUs (Intel Xeon).", "r²SCAN single point with band energies, 4 runs (12 atoms, 180 k-points): from 13 s (bands at 100 k-points) to 71 s (bands at 320 k-points) on 16 vCPUs, summing to 2.2 min.", "BoltzTraP2, band interpolation and Boltzmann transport, 3 runs (12 atoms): from 5 s (8 bands, 42 irreducible k-points) to 5 s (8 bands, 236 irreducible k-points) on 4 vCPUs (Intel Xeon), summing to 15 s.", "Together these used 40 vCPU-minutes."]}}